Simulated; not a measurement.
{"material": "amorphous W₇₆Mo₂₄", "nominal_atomic_percent": {"Mo": 24.0, "W": 76.0}, "how_its_cells_were_made": "The learned potential PET-MAD-S 1.6 cooled 6 melts of about 100 atoms (starting temperature 3000 to 3200 K) at 23 to 76 K/ps, with its pressure corrected to DFT's, to 45% of their starting temperature, and then to 300 K in a few ps. VASP, in r²SCAN at one k-point, without spin, then relaxed each glass's atoms and volume at 0 K. So fast a quench leaves more disorder than a real glass has, and the composition may really crystallise or unmix.", "cell": "Number 4 of 4. One cell's values scatter about the glass's.", "atoms_in_the_cell": {"Mo": 24, "W": 76}, "structure": {"method": "A learned potential's quench, relaxed in r²SCAN by VASP.", "cubic_cell_side_angstrom": 11.787, "positions_angstrom": {"Mo": [[8.62, 7.5, 1.21], [11.32, 8.14, 5.22], [0.49, 2.73, 7.91], [11.28, 4.28, 10.26], [10.6, 3.86, 2.98], [9.46, 11.67, 11.38], [5.59, 1.35, 7.23], [4.79, 3.96, 7.77], [5.58, 8.51, 1.72], [7.36, 5.48, 7.8], [8.88, 2.72, 10.91], [5.45, 2.73, 2.06], [9.53, 4.19, 5.75], [6.62, 7.89, 11.12], [5.01, 7.42, 3.99], [11.16, 8.7, 7.79], [1.77, 7.13, 6.89], [10.8, 2.19, 0.66], [11.72, 5.31, 7.48], [11.67, 5.66, 4.97], [7.31, 10.57, 10.13], [4.81, 5.71, 0.9], [8.17, 5.65, 10.52], [9.35, 4.74, 1.03]], "W": [[3.57, 9.5, 3.67], [7.87, 10.23, 1.15], [8.12, 0.18, 6.17], [4.34, 4.96, 3.52], [8.64, 9.31, 6.08], [5.16, 0.46, 9.68], [9.93, 6.49, 8.94], [1.61, 9.88, 5.77], [10.68, 10.76, 5.49], [8.36, 1.56, 1.87], [3.95, 8.92, 6.34], [9.25, 8.76, 10.52], [9.84, 9.01, 3.3], [11.65, 10.14, 10.12], [3.47, 11.24, 7.7], [3.73, 8.03, 11.08], [1.41, 2.58, 11.17], [2.48, 5.58, 11.13], [6.34, 7.77, 6.56], [0.9, 6.98, 9.53], [2.63, 10.98, 10.44], [2.36, 4.53, 8.72], [9.55, 10.75, 8.33], [4.99, 9.25, 9.13], [2.75, 7.14, 1.9], [10.67, 9.4, 0.83], [6.03, 10.03, 4.76], [4.13, 0.03, 5.2], [5.33, 11.6, 2.28], [8.15, 1.02, 8.88], [5.08, 3.15, 5.23], [6.9, 5.43, 5.14], [6.77, 3.14, 9.38], [5.23, 10.41, 11.65], [11.51, 6.89, 2.38], [3.08, 9.98, 1.16], [3.11, 2.3, 3.76], [1.58, 4.76, 3.24], [2.8, 1.67, 9.22], [10.85, 6.78, 11.48], [0.85, 9.35, 2.84], [0.67, 11.56, 0.5], [2.2, 11.6, 3.04], [0.9, 2.04, 2.36], [2.99, 3.75, 1.35], [9.63, 1.68, 4.35], [9.45, 3.65, 8.42], [0.48, 4.71, 0.9], [6.84, 3.96, 0.35], [8.2, 11.03, 3.64], [11.01, 1.21, 9.74], [1.22, 8.47, 0.06], [7.56, 2.83, 6.5], [7.67, 3.57, 3.47], [0.64, 11.5, 7.87], [3.45, 1.02, 0.59], [10.67, 11.61, 2.52], [4.4, 6.0, 6.17], [6.38, 10.57, 7.49], [7.83, 8.29, 8.55], [0.31, 3.08, 5.11], [2.14, 9.15, 8.66], [10.31, 1.44, 6.95], [6.63, 1.12, 11.72], [4.41, 3.16, 10.95], [2.38, 4.46, 5.87], [6.87, 5.89, 2.31], [3.82, 6.83, 8.61], [7.55, 8.05, 3.95], [5.37, 5.48, 10.14], [2.77, 1.97, 6.61], [6.51, 1.19, 4.26], [0.87, 0.62, 5.22], [2.2, 7.15, 4.41], [9.21, 6.76, 6.34], [9.25, 6.07, 3.61]]}}, "density": {"method": "The volume that VASP's r²SCAN gave after the learned potential's quench.", "known_error": "Against 31 measured amorphous metals it was 3% high on average, and its root-mean-square error in a change was 9%.", "g_per_cm3": 16.5}, "resistivity": {"method": "Calculated by the Kubo–Greenwood formula, in r²SCAN without spin, by our plane-wave PAW DFT code, at 500 eV on a shifted 3×3×3 mesh. The formula's delta function is broadened to a half-width of 0.1 eV at 1/e of its height. The conductivity is averaged over the axes. The structure is VASP's relaxed one, with no thermal motion, so the temperature enters only by the Fermi function. Spin–orbit coupling, localisation beyond the cell, and a real sample's impurities, voids and surfaces are left out.", "known_error": "It narrowly missed our bar on 93 measured amorphous metals with under 40% of Mn, Fe and Co. It was about 10% low on average, and the root-mean-square error of the logarithm was 26% (32% among films), against 53% for one constant. By a split made afterwards, the 71 that are based on transition metals give 21% against 28%, with 83% of clearly different pairs in the right order, where our bar is 85%. All ten that measure over 300 µΩ cm came out at 0.4 to 0.7 of that. Only one of the 93 held nitrogen, and none was a boride or phosphide of an early transition metal.", "at_300_k_microohm_cm": 117.0, "at_other_broadenings_microohm_cm": {"0.05 eV": 120.0, "0.2 eV": 118.0, "0.4 eV": 117.0}, "notes_on_the_results": {"cautions": ["Among the checked alloys that were calculated at 100 to 200 µΩ cm, one constant did as well as this method (22%), so a small difference from another such alloy may not be real."]}}, "density_of_states": {"method": "Our sums over the same levels, in r²SCAN without spin, by our plane-wave PAW DFT code, each broadened by exp(−x²/s²) with s = 0.15 eV, and counting both spins.", "known_error": "It wasn't checked against measurements. A measured Sommerfeld coefficient is larger than the bare one, by the electrons' coupling to vibrations and spins.", "at_the_fermi_level_per_ev_and_atom": 0.71}, "run_times": ["r²SCAN ground state and Kubo–Greenwood sums in our DFT code (100 atoms): 358 s on 16 vCPUs (AMD EPYC)."]}